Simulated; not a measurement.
{"material": "Ag₃Sb on AlGaN₂(10-10)", "family": "contacts to nitride semiconductors", "design": {"semiconductor": "AlGaN2", "face": "(10-10)", "contact": "Ag3Sb"}, "name": "Ag₃Sb on AlGaN₂(10-10)", "semiconductor": "AlGaN2", "semiconductor_face": "(10-10)", "contact": "Ag3Sb", "contact_structure": "relaxed from COD 1510041", "contact_space_group": "Pmmn", "spin": "none, so any magnetic order is left out", "terminating_element": null, "segregated_element": null, "method": "Periodic cells of alternating semiconductor and contact, each with two interfaces and its own orientation of the contact, which takes the strain. The learned potential PET-MAD chose each cell's endings and arrangement. Our DFT code then relaxed all but the semiconductor's middle in r²SCAN (PAW, 480 eV). A barrier joins r²SCAN's Fermi level to the bulk's HSE06 band edges through the electrostatic potential in that middle, with spin–orbit coupling in the valence edge. It is the named face's, and the interface energy is the mean of that face's and the opposite one's. The interface energy is against the bulk semiconductor and the strained contact, whose strain energy is the learned potential's, at the chemical potentials given, which are in the middle of any range that is left free, and against the pure element for any added atoms. That with no reservoir has each cell at the potentials that favour it least, of those that the two crystals allow with the difference between the two mixed elements held as given. A relaxation has settled once its forces are under 0.12 eV/Å and the next step promises under 0.03 eV, or once they are under 0.35 eV/Å and two steps have gained under 0.03 eV.", "check_against_measurements": {"summary": "This method failed its comparison with measurements on such contacts. Against published electron barriers of 13 contacts on GaN and AlN, it was 1.16 eV off (root mean square), though studies of n-type and p-type layers differ by more than that among themselves. Within one study, the difference between two contacts was 1.00 eV off, which is worse than the 0.42 eV of predicting none. AlGaN₂, BN, most compounds and interface energies are unchecked. That comparison came before the search was made to favour stoichiometric faces, and a rerun of most of its cases was still worse than predicting none. The calculated gaps of GaN and AlN are 3.15 and 5.61 eV, against a measured 3.43 (Liu et al., MRS Proceedings) and 6.02 (Physical Review B 82, 075208, 2010). So these values are this method's, and aren't known to be a real contact's.", "properties": {}}, "notes": ["this face is nonpolar, but the ordered crystal's two sides differ, so the barrier is one side's, and is rough, as the potential's slope in the semiconductor's middle is followed in a straight line to the face", "every interface is clean and at 0 K; the search lets the outer 3 to 4 Å of each crystal mix, which for a reactive metal can take up most or all of the contact, as that may be only 11 Å thick", "the search is short and can miss the lowest arrangement, and the barriers have no image lowering or band bending", "the k-mesh is shifted to leave out the zone's centre, so states at a band's very edge aren't sampled; a negative barrier means that the Fermi level lies in the band, and its size is rough", "VASP supplied the band edges' small steps from the k-mesh to the true extrema, and the spin–orbit shift", "the two mixed elements' chemical potentials differ as the energies of formation of AlN and GaN do, or as nearly as the contact allows", "in choosing the cells, any more or less N than a stoichiometric face has was priced at whichever end of the semiconductor's range of chemical potentials favours it least", "AlGaN₂ is an ordered crystal, which stands for the alloy with equal parts"], "electron_barrier_eV": 2.1, "hole_barrier_eV": 2.09, "hse06_band_gap_eV": 4.18, "interface_energy_J_per_m2": 1.68, "interface_energy_with_no_reservoir_J_per_m2": 1.68, "values_are": "means over the cells", "cells_without_a_result": 0, "barrier_standard_error_eV": 0.14, "barrier_standard_error_is": "from the 0.27 eV by which such a contact's cells usually scatter", "chemical_potentials_against_the_elements_eV": {"Al": -2.6, "Ga": -0.65, "N": -0.65, "Ag": 0.04, "Sb": 0.04}, "cells": [{"contact_face": "(100)", "contact_strains_percent": [4.9, -4.1], "area_angstrom2": 32.1, "formula": "Ag20Al18Ga18N36Sb7", "electron_barrier_eV": 2.44, "hole_barrier_eV": 1.74, "interface_energy_J_per_m2": 1.6, "rough_electron_barrier_at_the_opposite_face_eV": 2.13, "k_mesh": [6, 4, 1], "largest_force_eV_per_angstrom": 0.101, "relaxation_settled": true, "thickest_mixed_layer_angstrom": 0.0, "contact_atoms": 27, "contact_atoms_over_3.6_angstrom_from_the_semiconductors": 20, "structure_from_the_learned_potential": {"lattice_angstrom": [[0.0, 5.098, 0.0], [-6.291, 0.0, 0.0], [-1.57, 2.403, 41.595]], "species": ["Ag", "Ag", "Ag", "Sb", "Ag", "Sb", "Ag", "Ag", "N", "N", "Al", "Al", "Ga", "N", "Ga", "N", "N", "Al", "N", "Al", "N", "N", "Ga", "Ga", "Al", "N", "Al", "N", "Ga", "N", "Ga", "N", "Al", "N", "Al", "N", "Ga", "N", "Ga", "N", "Al", "N", "Al", "N", "Ga", "N", "Ga", "N", "Al", "N", "Al", "N", "Ga", "N", "Ga", "N", "Al", "N", "Al", "N", "Ga", "N", "Ga", "N", "Al", "Al", "N", "N", "N", "Ga", "N", "Ga", "N", "Al", "Al", "N", "N", "N", "Ga", "Ga", "Ag", "Ag", "Sb", "Sb", "Ag", "Ag", "Ag", "Ag", "Ag", "Ag", "Sb", "Ag", "Ag", "Ag", "Sb", "Ag", "Ag", "Ag", "Sb"], "cartesian_positions_angstrom": [[-3.111, 1.268, -16.113], [-0.045, 1.273, -16.111], [-1.577, 3.776, -16.008], [-4.719, 3.661, -16.036], [-4.724, 0.399, -13.783], [-1.578, 0.414, -13.744], [-3.188, 2.86, -13.596], [-6.263, 2.857, -13.595], [-3.146, 3.22, -11.34], [-6.293, 3.221, -11.339], [-3.12, 5.045, -11.22], [-0.025, 5.044, -11.217], [-4.719, 2.562, -10.501], [-4.718, 0.597, -10.469], [-1.574, 2.56, -10.486], [-1.573, 0.604, -10.388], [-4.719, 3.205, -8.648], [-4.717, 5.094, -8.6], [-1.574, 3.208, -8.634], [-1.572, 5.095, -8.572], [-6.285, 0.583, -7.715], [-3.152, 0.583, -7.714], [-6.289, 2.552, -7.726], [-3.148, 2.552, -7.726], [-6.288, 0.007, -5.891], [-6.291, 3.21, -5.907], [-3.147, 0.007, -5.891], [-3.146, 3.21, -5.907], [-1.573, 2.55, -4.994], [-1.573, 0.584, -4.994], [-4.718, 2.55, -4.994], [-4.718, 0.584, -4.994], [-4.718, 0.012, -3.178], [-4.718, 3.217, -3.178], [-1.573, 0.012, -3.178], [-1.573, 3.217, -3.178], [-6.291, 2.55, -2.27], [-6.291, 0.584, -2.27], [-3.145, 2.55, -2.27], [-3.145, 0.584, -2.27], [-3.145, 0.012, -0.454], [-3.145, 3.217, -0.454], [-6.291, 0.012, -0.454], [-6.291, 3.217, -0.454], [-4.718, 2.55, 0.454], [-4.718, 0.584, 0.454], [-1.573, 2.55, 0.454], [-1.573, 0.584, 0.454], [-1.573, 0.012, 2.27], [-1.573, 3.217, 2.27], [-4.718, 0.012, 2.27], [-4.718, 3.217, 2.27], [-3.145, 2.55, 3.178], [-3.145, 0.584, 3.178], [-6.291, 2.55, 3.178], [-6.291, 0.584, 3.178], [-6.291, 0.012, 4.994], [-6.291, 3.217, 4.994], [-3.145, 0.012, 4.994], [-3.145, 3.217, 4.994], [-1.569, 2.551, 5.898], [-1.572, 0.588, 5.898], [-4.722, 2.551, 5.898], [-4.72, 0.588, 5.898], [-1.569, 5.117, 7.712], [-4.721, 5.117, 7.712], [-1.559, 3.22, 7.725], [-4.731, 3.22, 7.724], [-3.146, 0.594, 8.597], [-3.145, 2.547, 8.585], [0.0, 0.585, 8.62], [-6.29, 2.543, 8.638], [-3.144, 3.244, 10.396], [-3.145, 5.129, 10.432], [-6.29, 5.126, 10.462], [-6.289, 3.231, 10.53], [-1.574, 0.621, 11.247], [-4.718, 0.622, 11.249], [-1.608, 2.506, 11.28], [-4.68, 2.507, 11.284], [-4.725, 0.122, 13.454], [-1.57, 0.126, 13.454], [-3.143, 2.84, 13.69], [-6.287, 1.031, 15.759], [-3.145, 1.005, 15.839], [-4.768, 3.638, 15.895], [-1.525, 3.646, 15.899], [-4.739, 0.261, 18.219], [-1.55, 0.261, 18.224], [-6.29, 2.833, 18.286], [-3.142, 2.866, 18.321], [-4.713, 3.698, 20.679], [-3.146, 1.083, 20.664], [-1.578, 3.703, 20.682], [-6.289, 1.051, 20.697], [-4.704, 0.257, 23.109], [-1.585, 0.257, 23.111], [-6.291, 2.842, 23.11], [-3.143, 2.856, 23.083]]}, "structure_relaxed_in_r2scan": {"lattice_angstrom": [[0.0, 5.098, 0.0], [-6.291, 0.0, 0.0], [-1.566, 2.411, 41.601]], "species": ["Ag", "Ag", "Ag", "Sb", "Ag", "Sb", "Ag", "Ag", "N", "N", "Al", "Al", "Ga", "N", "Ga", "N", "N", "Al", "N", "Al", "N", "N", "Ga", "Ga", "Al", "N", "Al", "N", "Ga", "N", "Ga", "N", "Al", "N", "Al", "N", "Ga", "N", "Ga", "N", "Al", "N", "Al", "N", "Ga", "N", "Ga", "N", "Al", "N", "Al", "N", "Ga", "N", "Ga", "N", "Al", "N", "Al", "N", "Ga", "N", "Ga", "N", "Al", "Al", "N", "N", "N", "Ga", "N", "Ga", "N", "Al", "Al", "N", "N", "N", "Ga", "Ga", "Ag", "Ag", "Sb", "Sb", "Ag", "Ag", "Ag", "Ag", "Ag", "Ag", "Sb", "Ag", "Ag", "Ag", "Sb", "Ag", "Ag", "Ag", "Sb"], "cartesian_positions_angstrom": [[-3.119, 1.268, -16.143], [-0.036, 1.269, -16.144], [-1.577, 3.756, -16.02], [-4.722, 3.69, -16.005], [-4.724, 0.401, -13.79], [-1.576, 0.407, -13.779], [-3.179, 2.853, -13.599], [-6.265, 2.854, -13.599], [-3.148, 3.228, -11.332], [-6.29, 3.228, -11.332], [-3.118, 5.05, -11.233], [-0.028, 5.05, -11.232], [-4.719, 2.571, -10.501], [-4.718, 0.601, -10.463], [-1.574, 2.566, -10.492], [-1.573, 0.607, -10.384], [-4.718, 3.208, -8.635], [-4.718, 5.098, -8.611], [-1.573, 3.21, -8.628], [-1.573, 5.1, -8.58], [-6.284, 0.586, -7.71], [-3.153, 0.586, -7.71], [-6.29, 2.552, -7.729], [-3.147, 2.552, -7.728], [-6.288, 0.007, -5.896], [-6.29, 3.21, -5.903], [-3.148, 0.007, -5.896], [-3.146, 3.21, -5.903], [-1.573, 2.55, -4.994], [-1.573, 0.584, -4.994], [-4.718, 2.55, -4.994], [-4.718, 0.584, -4.994], [-4.718, 0.012, -3.178], [-4.718, 3.217, -3.178], [-1.573, 0.012, -3.178], [-1.573, 3.217, -3.178], [-6.291, 2.55, -2.27], [-6.291, 0.584, -2.27], [-3.145, 2.55, -2.27], [-3.145, 0.584, -2.27], [-3.145, 0.012, -0.454], [-3.145, 3.217, -0.454], [-6.291, 0.012, -0.454], [-6.291, 3.217, -0.454], [-4.718, 2.55, 0.454], [-4.718, 0.584, 0.454], [-1.573, 2.55, 0.454], [-1.573, 0.584, 0.454], [-1.573, 0.012, 2.27], [-1.573, 3.217, 2.27], [-4.718, 0.012, 2.27], [-4.718, 3.217, 2.27], [-3.145, 2.55, 3.178], [-3.145, 0.584, 3.178], [-6.291, 2.55, 3.178], [-6.291, 0.584, 3.178], [-6.291, 0.012, 4.994], [-6.291, 3.217, 4.994], [-3.145, 0.012, 4.994], [-3.145, 3.217, 4.994], [-1.568, 2.549, 5.905], [-1.572, 0.589, 5.892], [-4.722, 2.549, 5.905], [-4.719, 0.589, 5.892], [-1.57, 5.115, 7.715], [-4.721, 5.115, 7.715], [-1.558, 3.217, 7.722], [-4.732, 3.217, 7.722], [-3.145, 0.594, 8.588], [-3.145, 2.544, 8.594], [0.0, 0.587, 8.608], [-6.29, 2.542, 8.654], [-3.145, 3.244, 10.393], [-3.145, 5.126, 10.431], [-6.291, 5.127, 10.459], [-6.29, 3.231, 10.532], [-1.572, 0.624, 11.23], [-4.719, 0.624, 11.23], [-1.612, 2.505, 11.302], [-4.678, 2.505, 11.302], [-4.744, 0.113, 13.448], [-1.549, 0.115, 13.448], [-3.144, 2.876, 13.696], [-6.29, 1.045, 15.771], [-3.146, 1.013, 15.822], [-4.778, 3.647, 15.9], [-1.515, 3.649, 15.901], [-4.744, 0.249, 18.217], [-1.546, 0.25, 18.218], [-6.291, 2.823, 18.272], [-3.145, 2.85, 18.327], [-4.714, 3.722, 20.664], [-3.146, 1.085, 20.639], [-1.576, 3.723, 20.665], [-6.29, 1.09, 20.724], [-4.696, 0.249, 23.11], [-1.593, 0.25, 23.11], [-6.29, 2.866, 23.093], [-3.144, 2.827, 23.069]]}}, {"contact_face": "(100)", "contact_strains_percent": [3.3, -2.6], "area_angstrom2": 64.1, "formula": "Ag42Al36Ga36N72Sb14", "electron_barrier_eV": 2.13, "hole_barrier_eV": 2.05, "interface_energy_J_per_m2": 1.71, "rough_electron_barrier_at_the_opposite_face_eV": 1.87, "k_mesh": [4, 4, 1], "largest_force_eV_per_angstrom": 0.097, "relaxation_settled": true, "thickest_mixed_layer_angstrom": 0.0, "contact_atoms": 56, "contact_atoms_over_3.6_angstrom_from_the_semiconductors": 40, "structure_from_the_learned_potential": {"lattice_angstrom": [[3.145, 5.098, 0.0], [-9.436, 5.098, 0.0], [1.57, 2.494, 41.91]], "species": ["Ag", "Ag", "Ag", "Ag", "Ag", "Sb", "Sb", "Ag", "Ag", "Ag", "Ag", "Sb", "Ag", "Ag", "Ag", "Sb", "N", "N", "N", "N", "Al", "Al", "Al", "Al", "Ga", "Ga", "N", "N", "Ga", "N", "Ga", "N", "N", "N", "N", "Al", "N", "Al", "Al", "Al", "N", "N", "N", "N", "Ga", "Ga", "Ga", "Ga", "Al", "N", "Al", "N", "Al", "N", "Al", "N", "Ga", "N", "Ga", "N", "Ga", "N", "Ga", "N", "Al", "N", "Al", "N", "Al", "N", "Al", "N", "Ga", "N", "Ga", "N", "Ga", "N", "Ga", "N", "Al", "N", "Al", "N", "Al", "N", "Al", "N", "Ga", "N", "Ga", "N", "Ga", "N", "Ga", "N", "Al", "N", "Al", "N", "Al", "N", "Al", "N", "Ga", "N", "Ga", "N", "Ga", "N", "Ga", "N", "Al", "N", "Al", "N", "Al", "N", "Al", "N", "Ga", "N", "Ga", "N", "Ga", "N", "Ga", "N", "Al", "Al", "Al", "Al", "N", "N", "N", "N", "N", "N", "N", "N", "Ga", "Ga", "Ga", "Ga", "Al", "N", "Al", "Al", "Al", "N", "N", "N", "N", "N", "N", "N", "Ga", "Ga", "Ga", "Ga", "Sb", "Ag", "Ag", "Ag", "Sb", "Ag", "Ag", "Ag", "Sb", "Ag", "Sb", "Ag", "Ag", "Ag", "Ag", "Ag", "Ag", "Ag", "Ag", "Ag", "Ag", "Ag", "Sb", "Sb", "Ag", "Ag", "Ag", "Ag", "Ag", "Ag", "Sb", "Sb", "Ag", "Ag", "Ag", "Ag", "Ag", "Ag", "Sb", "Sb"], "cartesian_positions_angstrom": [[-6.319, 9.694, -16.222], [-4.566, 7.3, -16.15], [-7.958, 7.199, -16.135], [-3.117, 4.675, -16.091], [0.048, 4.637, -16.082], [-6.206, 4.769, -16.079], [-1.49, 2.08, -16.037], [-1.588, 7.274, -16.052], [1.725, 5.348, -13.792], [-4.548, 5.579, -13.74], [-7.981, 5.39, -13.737], [-1.554, 5.556, -13.76], [-3.07, 8.17, -13.64], [-3.097, 2.898, -13.611], [0.088, 2.792, -13.594], [-6.311, 7.825, -13.408], [-3.143, 8.326, -11.342], [-0.001, 3.218, -11.338], [-3.147, 3.219, -11.339], [-6.294, 8.308, -11.316], [-6.294, 10.191, -11.289], [-0.031, 5.046, -11.235], [-6.288, 5.047, -11.237], [-3.12, 5.046, -11.236], [-1.58, 2.558, -10.498], [-1.567, 7.657, -10.492], [1.564, 5.688, -10.462], [-4.711, 5.699, -10.453], [-4.682, 7.649, -10.465], [-7.867, 5.694, -10.443], [1.536, 2.555, -10.451], [-1.575, 5.7, -10.392], [-4.721, 8.305, -8.64], [-4.72, 3.209, -8.641], [-1.574, 3.2, -8.642], [1.572, 5.103, -8.599], [1.576, 3.213, -8.634], [-4.716, 5.092, -8.593], [-7.864, 5.094, -8.592], [-1.573, 5.09, -8.578], [-6.292, 5.681, -7.723], [0.0, 0.585, -7.724], [0.003, 5.679, -7.715], [-3.15, 5.68, -7.713], [-3.147, 2.55, -7.725], [-3.141, 7.648, -7.721], [-0.004, 2.553, -7.72], [-6.29, 7.647, -7.718], [-3.146, 5.104, -5.889], [-3.146, 3.21, -5.909], [0.002, 5.105, -5.89], [0.0, 3.211, -5.907], [-6.29, 5.105, -5.892], [-3.146, 8.309, -5.909], [-0.0, 0.009, -5.893], [-6.291, 8.309, -5.908], [-4.718, 2.55, -4.994], [-1.573, 5.681, -4.994], [-1.573, 2.55, -4.994], [1.573, 5.681, -4.994], [-4.718, 7.647, -4.994], [-4.718, 5.681, -4.994], [1.573, 2.55, -4.994], [-7.864, 5.681, -4.994], [-1.573, 5.109, -3.178], [-1.573, 3.217, -3.178], [1.573, 5.109, -3.178], [1.573, 3.217, -3.178], [-4.718, 5.109, -3.178], [-4.718, 3.217, -3.178], [-7.864, 5.109, -3.178], [-4.718, 8.314, -3.178], [-3.145, 2.55, -2.27], [0.0, 5.681, -2.27], [0.0, 2.55, -2.27], [0.0, 0.584, -2.27], [-3.145, 7.647, -2.27], [-3.145, 5.681, -2.27], [-6.291, 7.647, -2.27], [-6.291, 5.681, -2.27], [0.0, 5.109, -0.454], [0.0, 3.217, -0.454], [0.0, 0.012, -0.454], [-6.291, 8.314, -0.454], [-3.145, 5.109, -0.454], [-3.145, 3.217, -0.454], [-6.291, 5.109, -0.454], [-3.145, 8.314, -0.454], [-1.573, 2.55, 0.454], [1.573, 5.681, 0.454], [1.573, 2.55, 0.454], [-7.864, 5.681, 0.454], [-4.718, 2.55, 0.454], [-1.573, 5.681, 0.454], [-4.718, 7.647, 0.454], [-4.718, 5.681, 0.454], [1.573, 5.109, 2.27], [1.573, 3.217, 2.27], [-7.864, 5.109, 2.27], [-4.718, 8.314, 2.27], [-1.573, 5.109, 2.27], [-1.573, 3.217, 2.27], [-4.718, 5.109, 2.27], [-4.718, 3.217, 2.27], [0.0, 2.55, 3.178], [0.0, 0.584, 3.178], [-6.291, 7.647, 3.178], [-6.291, 5.681, 3.178], [-3.145, 2.55, 3.178], [0.0, 5.681, 3.178], [-3.145, 7.647, 3.178], [-3.145, 5.681, 3.178], [0.0, 0.012, 4.994], [-6.291, 8.314, 4.994], [-6.291, 5.109, 4.994], [-3.145, 8.314, 4.994], [0.0, 5.109, 4.994], [0.0, 3.217, 4.994], [-3.145, 5.109, 4.994], [-3.145, 3.217, 4.994], [1.573, 2.553, 5.899], [-7.864, 5.686, 5.899], [-4.718, 7.649, 5.898], [-4.719, 5.687, 5.9], [-1.571, 2.551, 5.896], [1.573, 5.685, 5.9], [-4.719, 2.55, 5.895], [-1.573, 5.685, 5.9], [-7.862, 5.114, 7.705], [-4.714, 5.116, 7.708], [1.57, 5.117, 7.71], [-1.572, 5.114, 7.712], [-4.721, 3.22, 7.722], [-1.568, 3.216, 7.725], [-4.72, 8.317, 7.731], [1.574, 3.221, 7.731], [-3.146, 5.69, 8.608], [-0.001, 5.68, 8.613], [0.005, 0.591, 8.607], [-6.293, 5.686, 8.61], [-3.145, 2.541, 8.598], [-3.145, 7.64, 8.611], [-6.292, 7.642, 8.615], [0.003, 2.55, 8.62], [3.118, 5.122, 10.417], [-3.144, 3.245, 10.425], [-6.259, 5.127, 10.426], [-3.141, 5.134, 10.448], [-0.005, 5.124, 10.457], [-6.294, 8.33, 10.47], [-3.139, 8.341, 10.476], [-0.002, 3.227, 10.488], [-7.865, 5.711, 11.243], [1.573, 5.714, 11.25], [-1.574, 5.719, 11.25], [-4.716, 5.731, 11.253], [-1.551, 7.602, 11.272], [-1.596, 2.499, 11.272], [-4.714, 7.605, 11.3], [-7.862, 7.672, 11.38], [-7.88, 5.217, 13.334], [1.668, 5.255, 13.514], [-1.552, 5.33, 13.522], [-4.687, 5.447, 13.561], [-3.14, 2.902, 13.79], [-6.382, 7.85, 13.758], [-3.03, 8.004, 13.758], [0.153, 2.723, 13.799], [0.087, 4.602, 15.987], [-3.173, 4.677, 16.027], [-4.651, 7.25, 16.078], [-6.382, 9.714, 16.102], [-1.555, 7.157, 16.099], [-1.504, 2.054, 16.105], [-6.143, 4.687, 16.128], [-7.881, 7.104, 16.219], [0.044, 2.934, 18.531], [-4.577, 5.533, 18.525], [1.638, 5.453, 18.528], [-2.98, 8.04, 18.524], [-6.357, 7.965, 18.59], [-1.6, 5.444, 18.493], [-7.902, 5.388, 18.515], [-3.152, 2.926, 18.53], [-6.4, 9.688, 20.951], [-1.59, 7.173, 20.954], [-7.946, 7.095, 20.945], [-3.158, 4.624, 20.956], [-1.508, 2.088, 20.952], [-6.14, 4.676, 20.953], [0.059, 4.624, 20.945], [-4.607, 7.223, 20.955], [0.038, 2.918, 23.356], [-4.575, 5.54, 23.381], [1.629, 5.452, 23.368], [-2.971, 8.042, 23.383], [-6.367, 7.954, 23.313], [-1.593, 5.449, 23.41], [-7.906, 5.382, 23.38], [-3.149, 2.929, 23.388]]}, "structure_relaxed_in_r2scan": {"lattice_angstrom": [[3.145, 5.098, 0.0], [-9.436, 5.098, 0.0], [1.568, 2.519, 41.858]], "species": ["Ag", "Ag", "Ag", "Ag", "Ag", "Sb", "Sb", "Ag", "Ag", "Ag", "Ag", "Sb", "Ag", "Ag", "Ag", "Sb", "N", "N", "N", "N", "Al", "Al", "Al", "Al", "Ga", "Ga", "N", "N", "Ga", "N", "Ga", "N", "N", "N", "N", "Al", "N", "Al", "Al", "Al", "N", "N", "N", "N", "Ga", "Ga", "Ga", "Ga", "Al", "N", "Al", "N", "Al", "N", "Al", "N", "Ga", "N", "Ga", "N", "Ga", "N", "Ga", "N", "Al", "N", "Al", "N", "Al", "N", "Al", "N", "Ga", "N", "Ga", "N", "Ga", "N", "Ga", "N", "Al", "N", "Al", "N", "Al", "N", "Al", "N", "Ga", "N", "Ga", "N", "Ga", "N", "Ga", "N", "Al", "N", "Al", "N", "Al", "N", "Al", "N", "Ga", "N", "Ga", "N", "Ga", "N", "Ga", "N", "Al", "N", "Al", "N", "Al", "N", "Al", "N", "Ga", "N", "Ga", "N", "Ga", "N", "Ga", "N", "Al", "Al", "Al", "Al", "N", "N", "N", "N", "N", "N", "N", "N", "Ga", "Ga", "Ga", "Ga", "Al", "N", "Al", "Al", "Al", "N", "N", "N", "N", "N", "N", "N", "Ga", "Ga", "Ga", "Ga", "Sb", "Ag", "Ag", "Ag", "Sb", "Ag", "Ag", "Ag", "Sb", "Ag", "Sb", "Ag", "Ag", "Ag", "Ag", "Ag", "Ag", "Ag", "Ag", "Ag", "Ag", "Ag", "Sb", "Sb", "Ag", "Ag", "Ag", "Ag", "Ag", "Ag", "Sb", "Sb", "Ag", "Ag", "Ag", "Ag", "Ag", "Ag", "Sb", "Sb"], "cartesian_positions_angstrom": [[-6.326, 9.664, -16.243], [-4.572, 7.222, -16.114], [-7.965, 7.168, -16.121], [-3.146, 4.653, -16.112], [0.145, 4.618, -16.057], [-6.287, 4.728, -16.099], [-1.55, 2.098, -16.026], [-1.606, 7.259, -16.037], [1.876, 5.406, -13.783], [-4.612, 5.422, -13.732], [-7.919, 5.4, -13.722], [-1.627, 5.485, -13.8], [-3.139, 8.058, -13.607], [-3.222, 2.804, -13.581], [0.2, 2.862, -13.597], [-6.247, 7.726, -13.426], [-3.142, 8.36, -11.324], [0.004, 3.243, -11.323], [-3.145, 3.23, -11.328], [-6.283, 8.31, -11.352], [-6.303, 10.215, -11.354], [-0.031, 5.061, -11.214], [-6.283, 5.092, -11.267], [-3.123, 5.059, -11.242], [-1.575, 2.567, -10.502], [-1.568, 7.678, -10.487], [1.566, 5.698, -10.443], [-4.703, 5.711, -10.424], [-4.682, 7.667, -10.466], [-7.877, 5.7, -10.435], [1.548, 2.562, -10.466], [-1.58, 5.716, -10.383], [-4.721, 8.313, -8.63], [-4.72, 3.218, -8.623], [-1.571, 3.21, -8.63], [1.576, 5.112, -8.61], [1.582, 3.218, -8.631], [-4.716, 5.104, -8.598], [-7.868, 5.107, -8.612], [-1.575, 5.103, -8.582], [-6.294, 5.686, -7.716], [0.001, 0.591, -7.715], [0.005, 5.683, -7.707], [-3.15, 5.687, -7.7], [-3.144, 2.553, -7.728], [-3.142, 7.652, -7.723], [0.0, 2.557, -7.727], [-6.289, 7.649, -7.722], [-3.147, 5.104, -5.892], [-3.145, 3.21, -5.901], [0.002, 5.106, -5.895], [0.002, 3.211, -5.902], [-6.292, 5.106, -5.898], [-3.147, 8.31, -5.901], [-0.0, 0.01, -5.899], [-6.29, 8.31, -5.902], [-4.718, 2.55, -4.994], [-1.573, 5.681, -4.994], [-1.573, 2.55, -4.994], [1.573, 5.681, -4.994], [-4.718, 7.647, -4.994], [-4.718, 5.681, -4.994], [1.573, 2.55, -4.994], [-7.864, 5.681, -4.994], [-1.573, 5.109, -3.178], [-1.573, 3.217, -3.178], [1.573, 5.109, -3.178], [1.573, 3.217, -3.178], [-4.718, 5.109, -3.178], [-4.718, 3.217, -3.178], [-7.864, 5.109, -3.178], [-4.718, 8.314, -3.178], [-3.145, 2.55, -2.27], [0.0, 5.681, -2.27], [0.0, 2.55, -2.27], [0.0, 0.584, -2.27], [-3.145, 7.647, -2.27], [-3.145, 5.681, -2.27], [-6.291, 7.647, -2.27], [-6.291, 5.681, -2.27], [0.0, 5.109, -0.454], [0.0, 3.217, -0.454], [0.0, 0.012, -0.454], [-6.291, 8.314, -0.454], [-3.145, 5.109, -0.454], [-3.145, 3.217, -0.454], [-6.291, 5.109, -0.454], [-3.145, 8.314, -0.454], [-1.573, 2.55, 0.454], [1.573, 5.681, 0.454], [1.573, 2.55, 0.454], [-7.864, 5.681, 0.454], [-4.718, 2.55, 0.454], [-1.573, 5.681, 0.454], [-4.718, 7.647, 0.454], [-4.718, 5.681, 0.454], [1.573, 5.109, 2.27], [1.573, 3.217, 2.27], [-7.864, 5.109, 2.27], [-4.718, 8.314, 2.27], [-1.573, 5.109, 2.27], [-1.573, 3.217, 2.27], [-4.718, 5.109, 2.27], [-4.718, 3.217, 2.27], [0.0, 2.55, 3.178], [0.0, 0.584, 3.178], [-6.291, 7.647, 3.178], [-6.291, 5.681, 3.178], [-3.145, 2.55, 3.178], [0.0, 5.681, 3.178], [-3.145, 7.647, 3.178], [-3.145, 5.681, 3.178], [0.0, 0.012, 4.994], [-6.291, 8.314, 4.994], [-6.291, 5.109, 4.994], [-3.145, 8.314, 4.994], [0.0, 5.109, 4.994], [0.0, 3.217, 4.994], [-3.145, 5.109, 4.994], [-3.145, 3.217, 4.994], [1.573, 2.553, 5.906], [-7.863, 5.688, 5.892], [-4.719, 7.65, 5.907], [-4.72, 5.69, 5.89], [-1.571, 2.552, 5.904], [1.574, 5.687, 5.893], [-4.719, 2.55, 5.9], [-1.572, 5.686, 5.891], [-7.863, 5.115, 7.708], [-4.718, 5.121, 7.708], [1.574, 5.121, 7.714], [-1.572, 5.118, 7.714], [-4.722, 3.224, 7.713], [-1.566, 3.219, 7.722], [-4.723, 8.318, 7.728], [1.575, 3.224, 7.725], [-3.149, 5.699, 8.591], [0.002, 5.691, 8.599], [0.01, 0.598, 8.603], [-6.296, 5.695, 8.6], [-3.15, 2.551, 8.605], [-3.145, 7.649, 8.623], [-6.297, 7.651, 8.642], [0.009, 2.556, 8.633], [3.126, 5.122, 10.424], [-3.153, 3.259, 10.423], [-6.259, 5.139, 10.423], [-3.145, 5.15, 10.438], [-0.001, 5.13, 10.452], [-6.31, 8.332, 10.47], [-3.13, 8.35, 10.455], [0.002, 3.236, 10.474], [-7.857, 5.705, 11.27], [1.577, 5.735, 11.232], [-1.571, 5.728, 11.225], [-4.716, 5.761, 11.235], [-1.557, 7.616, 11.302], [-1.596, 2.512, 11.248], [-4.712, 7.652, 11.347], [-7.872, 7.696, 11.464], [-7.823, 5.065, 13.322], [1.791, 5.314, 13.519], [-1.667, 5.203, 13.45], [-4.743, 5.36, 13.516], [-3.212, 2.838, 13.836], [-6.351, 7.834, 13.778], [-3.058, 7.837, 13.755], [0.28, 2.787, 13.796], [-0.007, 4.612, 15.984], [-3.183, 4.703, 15.991], [-4.722, 7.237, 16.111], [-6.418, 9.675, 16.095], [-1.573, 7.174, 16.144], [-1.428, 2.019, 16.074], [-6.136, 4.634, 16.07], [-7.906, 7.066, 16.233], [0.071, 2.939, 18.508], [-4.561, 5.496, 18.502], [1.636, 5.432, 18.495], [-2.982, 8.03, 18.528], [-6.358, 7.962, 18.607], [-1.609, 5.436, 18.44], [-7.847, 5.358, 18.511], [-3.122, 2.899, 18.506], [-6.424, 9.721, 20.923], [-1.581, 7.175, 20.932], [-7.996, 7.092, 20.917], [-3.163, 4.624, 20.932], [-1.546, 2.08, 20.928], [-6.108, 4.67, 20.932], [-0.02, 4.639, 20.917], [-4.61, 7.221, 20.931], [0.07, 2.934, 23.327], [-4.557, 5.514, 23.354], [1.636, 5.438, 23.353], [-2.976, 8.029, 23.342], [-6.361, 7.966, 23.25], [-1.596, 5.451, 23.41], [-7.854, 5.365, 23.325], [-3.117, 2.906, 23.363]]}}, {"contact_face": "(001)", "contact_strains_percent": [4.9, 4.4], "area_angstrom2": 32.1, "formula": "Ag18Al18Ga18N36Sb6", "electron_barrier_eV": 2.01, "hole_barrier_eV": 2.18, "interface_energy_J_per_m2": 1.59, "rough_electron_barrier_at_the_opposite_face_eV": 1.85, "k_mesh": [6, 4, 1], "largest_force_eV_per_angstrom": 0.06, "relaxation_settled": true, "thickest_mixed_layer_angstrom": 0.0, "contact_atoms": 24, "contact_atoms_over_3.6_angstrom_from_the_semiconductors": 16, "structure_from_the_learned_potential": {"lattice_angstrom": [[0.0, 5.098, 0.0], [-6.291, 0.0, 0.0], [-1.575, -0.086, 39.786]], "species": ["Sb", "Ag", "Ag", "Sb", "Ag", "Ag", "N", "N", "Al", "Al", "N", "Ga", "Ga", "N", "Al", "N", "N", "Al", "N", "N", "Ga", "Ga", "Al", "N", "Al", "N", "Ga", "N", "Ga", "N", "Al", "N", "Al", "N", "Ga", "N", "Ga", "N", "Al", "N", "Al", "N", "Ga", "N", "Ga", "N", "Al", "N", "Al", "N", "Ga", "N", "Ga", "N", "Al", "N", "Al", "N", "Ga", "N", "Ga", "N", "Al", "Al", "N", "N", "N", "N", "Ga", "Ga", "Al", "Al", "N", "N", "N", "N", "Ga", "Ga", "Ag", "Ag", "Sb", "Ag", "Ag", "Sb", "Ag", "Ag", "Ag", "Ag", "Sb", "Ag", "Ag", "Sb", "Ag", "Ag", "Ag", "Ag"], "cartesian_positions_angstrom": [[-4.718, 2.799, -15.888], [-1.578, 2.727, -15.748], [-4.725, 0.106, -14.074], [-1.58, 0.204, -13.935], [-3.227, 2.549, -13.425], [-6.22, 2.542, -13.424], [-3.148, 3.219, -11.306], [-6.29, 3.219, -11.306], [-0.021, 5.047, -11.251], [-3.124, 5.047, -11.253], [-4.718, 0.591, -10.48], [-4.719, 2.556, -10.466], [-1.573, 2.559, -10.463], [-1.573, 0.601, -10.423], [-4.718, 5.094, -8.609], [-4.719, 3.206, -8.63], [-1.574, 3.209, -8.625], [-1.572, 5.096, -8.589], [-3.15, 0.584, -7.723], [-6.287, 0.584, -7.723], [-6.291, 2.552, -7.718], [-3.146, 2.552, -7.718], [-6.289, 0.008, -5.895], [-6.291, 3.211, -5.903], [-3.146, 0.008, -5.895], [-3.146, 3.211, -5.904], [-1.573, 2.55, -4.994], [-1.573, 0.584, -4.994], [-4.718, 2.55, -4.994], [-4.718, 0.584, -4.994], [-4.718, 0.012, -3.178], [-4.718, 3.217, -3.178], [-1.573, 0.012, -3.178], [-1.573, 3.217, -3.178], [-6.291, 2.55, -2.27], [-6.291, 0.584, -2.27], [-3.145, 2.55, -2.27], [-3.145, 0.584, -2.27], [-3.145, 0.012, -0.454], [-3.145, 3.217, -0.454], [-6.291, 0.012, -0.454], [-6.291, 3.217, -0.454], [-4.718, 2.55, 0.454], [-4.718, 0.584, 0.454], [-1.573, 2.55, 0.454], [-1.573, 0.584, 0.454], [-1.573, 0.012, 2.27], [-1.573, 3.217, 2.27], [-4.718, 0.012, 2.27], [-4.718, 3.217, 2.27], [-3.145, 2.55, 3.178], [-3.145, 0.584, 3.178], [-6.291, 2.55, 3.178], [-6.291, 0.584, 3.178], [-6.291, 0.012, 4.994], [-6.291, 3.217, 4.994], [-3.145, 0.012, 4.994], [-3.145, 3.217, 4.994], [-1.574, 2.552, 5.9], [-1.574, 0.589, 5.897], [-4.716, 2.552, 5.9], [-4.718, 0.589, 5.897], [-1.573, 5.116, 7.706], [-4.717, 5.116, 7.706], [-4.713, 3.219, 7.731], [-1.577, 3.219, 7.731], [-6.291, 0.592, 8.596], [-3.146, 0.588, 8.602], [0.001, 2.546, 8.607], [-3.144, 2.543, 8.626], [-6.29, 5.132, 10.425], [-3.145, 5.131, 10.433], [-6.289, 3.244, 10.45], [-3.144, 3.237, 10.505], [-4.718, 0.63, 11.22], [-1.574, 0.629, 11.221], [-1.552, 2.509, 11.297], [-4.734, 2.509, 11.298], [-1.643, 5.087, 13.36], [-4.666, 5.082, 13.357], [-0.004, 2.736, 13.955], [-3.158, 2.653, 14.104], [-0.007, 0.104, 15.72], [-3.149, 0.184, 15.834], [-4.765, 2.648, 16.557], [-1.532, 2.646, 16.552], [-4.785, 0.099, 18.225], [-1.516, 0.104, 18.227], [-6.293, 2.676, 19.012], [-3.145, 2.662, 18.993], [-0.008, 0.111, 20.778], [-3.149, 0.126, 20.766], [-4.654, 2.654, 21.53], [-1.646, 2.65, 21.538], [-4.686, 0.098, 23.231], [-1.616, 0.102, 23.235]]}, "structure_relaxed_in_r2scan": {"lattice_angstrom": [[0.0, 5.098, 0.0], [-6.291, 0.0, 0.0], [-1.575, -0.118, 39.85]], "species": ["Sb", "Ag", "Ag", "Sb", "Ag", "Ag", "N", "N", "Al", "Al", "N", "Ga", "Ga", "N", "Al", "N", "N", "Al", "N", "N", "Ga", "Ga", "Al", "N", "Al", "N", "Ga", "N", "Ga", "N", "Al", "N", "Al", "N", "Ga", "N", "Ga", "N", "Al", "N", "Al", "N", "Ga", "N", "Ga", "N", "Al", "N", "Al", "N", "Ga", "N", "Ga", "N", "Al", "N", "Al", "N", "Ga", "N", "Ga", "N", "Al", "Al", "N", "N", "N", "N", "Ga", "Ga", "Al", "Al", "N", "N", "N", "N", "Ga", "Ga", "Ag", "Ag", "Sb", "Ag", "Ag", "Sb", "Ag", "Ag", "Ag", "Ag", "Sb", "Ag", "Ag", "Sb", "Ag", "Ag", "Ag", "Ag"], "cartesian_positions_angstrom": [[-4.72, 2.93, -15.883], [-1.575, 2.74, -15.76], [-4.722, 0.088, -14.044], [-1.575, 0.218, -14.045], [-3.234, 2.524, -13.426], [-6.208, 2.524, -13.426], [-3.149, 3.222, -11.302], [-6.288, 3.222, -11.302], [-0.015, 5.043, -11.254], [-3.131, 5.043, -11.253], [-4.718, 0.592, -10.465], [-4.719, 2.563, -10.464], [-1.573, 2.561, -10.471], [-1.573, 0.598, -10.43], [-4.718, 5.094, -8.609], [-4.718, 3.205, -8.618], [-1.573, 3.207, -8.621], [-1.573, 5.096, -8.598], [-3.148, 0.583, -7.718], [-6.288, 0.583, -7.718], [-6.292, 2.549, -7.719], [-3.145, 2.549, -7.719], [-6.29, 0.006, -5.896], [-6.291, 3.21, -5.902], [-3.146, 0.006, -5.896], [-3.145, 3.21, -5.902], [-1.573, 2.55, -4.994], [-1.573, 0.584, -4.994], [-4.718, 2.55, -4.994], [-4.718, 0.584, -4.994], [-4.718, 0.012, -3.178], [-4.718, 3.217, -3.178], [-1.573, 0.012, -3.178], [-1.573, 3.217, -3.178], [-6.291, 2.55, -2.27], [-6.291, 0.584, -2.27], [-3.145, 2.55, -2.27], [-3.145, 0.584, -2.27], [-3.145, 0.012, -0.454], [-3.145, 3.217, -0.454], [-6.291, 0.012, -0.454], [-6.291, 3.217, -0.454], [-4.718, 2.55, 0.454], [-4.718, 0.584, 0.454], [-1.573, 2.55, 0.454], [-1.573, 0.584, 0.454], [-1.573, 0.012, 2.27], [-1.573, 3.217, 2.27], [-4.718, 0.012, 2.27], [-4.718, 3.217, 2.27], [-3.145, 2.55, 3.178], [-3.145, 0.584, 3.178], [-6.291, 2.55, 3.178], [-6.291, 0.584, 3.178], [-6.291, 0.012, 4.994], [-6.291, 3.217, 4.994], [-3.145, 0.012, 4.994], [-3.145, 3.217, 4.994], [-1.574, 2.55, 5.902], [-1.573, 0.59, 5.892], [-4.717, 2.55, 5.902], [-4.718, 0.59, 5.892], [-1.573, 5.117, 7.705], [-4.718, 5.117, 7.705], [-4.715, 3.219, 7.73], [-1.576, 3.219, 7.73], [-6.291, 0.594, 8.587], [-3.146, 0.591, 8.589], [-0.0, 2.545, 8.618], [-3.146, 2.543, 8.631], [-6.291, 5.134, 10.422], [-3.146, 5.137, 10.423], [-6.291, 3.246, 10.458], [-3.145, 3.241, 10.495], [-4.717, 0.636, 11.202], [-1.574, 0.636, 11.202], [-1.558, 2.512, 11.314], [-4.733, 2.513, 11.314], [-1.653, 5.008, 13.327], [-4.646, 5.007, 13.326], [-0.004, 2.716, 14.027], [-3.153, 2.589, 14.03], [-0.004, 0.106, 15.695], [-3.149, 0.281, 15.802], [-4.748, 2.644, 16.6], [-1.552, 2.645, 16.598], [-4.773, 0.099, 18.202], [-1.527, 0.1, 18.202], [-6.295, 2.768, 19.049], [-3.149, 2.696, 19.013], [-0.004, 0.15, 20.783], [-3.15, 0.213, 20.753], [-4.665, 2.648, 21.585], [-1.635, 2.648, 21.585], [-4.702, 0.096, 23.214], [-1.598, 0.096, 23.214]]}}, {"contact_face": "(010)", "contact_strains_percent": [-3.4, -4.1], "area_angstrom2": 48.1, "formula": "Ag33Al27Ga27N54Sb11", "electron_barrier_eV": 1.8, "hole_barrier_eV": 2.38, "interface_energy_J_per_m2": 1.83, "rough_electron_barrier_at_the_opposite_face_eV": 2.17, "k_mesh": [6, 4, 1], "largest_force_eV_per_angstrom": 0.082, "relaxation_settled": true, "thickest_mixed_layer_angstrom": 0.0, "contact_atoms": 44, "contact_atoms_over_3.6_angstrom_from_the_semiconductors": 33, "structure_from_the_learned_potential": {"lattice_angstrom": [[0.0, 5.098, 0.0], [-9.436, 0.0, 0.0], [3.245, 2.029, 43.358]], "species": ["Ag", "Ag", "Ag", "Ag", "Ag", "Ag", "Ag", "Sb", "Sb", "Ag", "Ag", "Ag", "N", "N", "Al", "Al", "Al", "N", "Ga", "N", "N", "Ga", "N", "Ga", "Al", "N", "Al", "Al", "N", "N", "N", "N", "N", "Ga", "Ga", "Ga", "Al", "N", "Al", "N", "Al", "N", "Ga", "N", "Ga", "N", "Ga", "N", "Al", "N", "Al", "N", "Al", "N", "Ga", "N", "Ga", "N", "Ga", "N", "Al", "N", "Al", "N", "Al", "N", "Ga", "N", "Ga", "N", "Ga", "N", "Al", "N", "Al", "N", "Al", "N", "Ga", "N", "Ga", "N", "Ga", "N", "Al", "N", "Al", "N", "Al", "N", "Ga", "N", "Ga", "N", "Ga", "N", "Al", "Al", "Al", "N", "N", "N", "N", "N", "Ga", "N", "Ga", "Ga", "Al", "Al", "N", "Al", "N", "N", "N", "N", "N", "Ga", "Ga", "Ga", "Ag", "Ag", "Sb", "Sb", "Sb", "Ag", "Ag", "Ag", "Ag", "Ag", "Ag", "Ag", "Sb", "Sb", "Ag", "Ag", "Ag", "Ag", "Ag", "Ag", "Sb", "Sb", "Ag", "Ag", "Ag", "Ag", "Ag", "Ag", "Sb", "Sb", "Ag", "Ag"], "cartesian_positions_angstrom": [[-5.987, 0.371, -17.002], [-3.508, 3.988, -17.001], [-1.17, 0.504, -16.786], [-8.304, 3.835, -16.785], [-5.57, 2.787, -15.633], [-1.374, 2.961, -15.388], [-4.552, 0.216, -14.488], [-7.35, 5.041, -14.358], [-1.83, 0.329, -13.993], [-3.483, 2.731, -13.537], [-9.15, 2.023, -13.283], [-6.324, 2.156, -13.149], [-9.423, 3.199, -11.381], [-3.152, 3.21, -11.338], [-3.122, 5.034, -11.255], [-6.304, 5.039, -11.242], [-0.021, 5.023, -11.233], [-6.288, 3.214, -11.263], [-1.571, 2.551, -10.509], [-4.71, 0.584, -10.479], [-7.88, 0.582, -10.445], [-4.698, 2.551, -10.453], [-1.571, 0.587, -10.426], [-7.878, 2.556, -10.442], [-4.714, 5.091, -8.606], [-1.57, 3.2, -8.652], [-7.868, 5.091, -8.588], [-1.573, 5.09, -8.589], [-4.713, 3.203, -8.621], [-7.871, 3.203, -8.615], [-6.288, 0.581, -7.728], [-3.147, 0.581, -7.721], [-0.002, 0.58, -7.713], [-3.137, 2.548, -7.72], [-6.288, 2.548, -7.716], [-0.01, 2.546, -7.714], [-6.289, 0.008, -5.893], [-6.291, 3.212, -5.903], [-3.145, 0.007, -5.892], [-3.144, 3.21, -5.906], [-9.436, 0.006, -5.888], [-9.438, 3.211, -5.903], [-7.864, 2.55, -4.994], [-7.864, 0.584, -4.994], [-4.718, 2.55, -4.994], [-4.718, 0.584, -4.994], [-1.573, 2.55, -4.994], [-1.573, 0.584, -4.994], [-4.718, 0.012, -3.178], [-4.718, 3.217, -3.178], [-1.573, 0.012, -3.178], [-1.573, 3.217, -3.178], [-7.864, 0.012, -3.178], [-7.864, 3.217, -3.178], [-6.291, 2.55, -2.27], [-6.291, 0.584, -2.27], [-3.145, 2.55, -2.27], [-3.145, 0.584, -2.27], [-9.436, 2.55, -2.27], [-9.436, 0.584, -2.27], [-3.145, 0.012, -0.454], [-3.145, 3.217, -0.454], [-9.436, 0.012, -0.454], [-9.436, 3.217, -0.454], [-6.291, 0.012, -0.454], [-6.291, 3.217, -0.454], [-4.718, 2.55, 0.454], [-4.718, 0.584, 0.454], [-1.573, 2.55, 0.454], [-1.573, 0.584, 0.454], [-7.864, 2.55, 0.454], [-7.864, 0.584, 0.454], [-1.573, 0.012, 2.27], [-1.573, 3.217, 2.27], [-7.864, 0.012, 2.27], [-7.864, 3.217, 2.27], [-4.718, 0.012, 2.27], [-4.718, 3.217, 2.27], [-3.145, 2.55, 3.178], [-3.145, 0.584, 3.178], [-9.436, 2.55, 3.178], [-9.436, 0.584, 3.178], [-6.291, 2.55, 3.178], [-6.291, 0.584, 3.178], [-9.436, 0.012, 4.994], [-9.436, 3.217, 4.994], [-6.291, 0.012, 4.994], [-6.291, 3.217, 4.994], [-3.145, 0.012, 4.994], [-3.145, 3.217, 4.994], [-1.571, 2.551, 5.894], [-1.572, 0.588, 5.9], [-7.863, 2.551, 5.895], [-7.862, 0.588, 5.902], [-4.718, 2.55, 5.889], [-4.723, 0.588, 5.901], [-7.857, 5.109, 7.704], [-1.576, 5.112, 7.705], [-4.724, 5.111, 7.706], [-4.721, 3.218, 7.718], [-1.566, 3.216, 7.732], [-7.861, 3.214, 7.737], [-3.157, 0.587, 8.595], [-9.424, 0.584, 8.6], [-3.147, 2.542, 8.599], [-6.3, 0.584, 8.637], [-6.281, 2.543, 8.607], [-9.435, 2.54, 8.618], [-0.024, 5.115, 10.4], [-3.159, 5.124, 10.417], [-3.148, 3.235, 10.436], [-6.27, 5.118, 10.457], [-6.259, 3.227, 10.471], [-9.426, 3.225, 10.506], [-1.579, 0.627, 11.171], [-4.723, 0.615, 11.288], [-7.885, 0.607, 11.304], [-4.678, 2.499, 11.311], [-1.597, 2.51, 11.322], [-7.83, 2.559, 11.306], [-1.45, 4.849, 13.22], [-4.577, 4.731, 13.3], [-8.235, 0.324, 13.423], [-2.808, 2.527, 13.962], [-7.056, 2.944, 13.999], [-0.339, 3.252, 15.385], [-2.747, 0.04, 15.609], [-4.942, 3.349, 15.722], [-7.424, 2.535, 16.857], [-0.276, 0.765, 16.927], [-2.609, 2.492, 17.036], [-5.064, 0.821, 17.079], [-7.407, 0.016, 18.37], [-2.649, -0.061, 18.528], [-0.264, 3.28, 18.447], [-5.058, 3.299, 18.566], [-7.398, 2.43, 20.094], [-2.654, 2.426, 20.148], [-0.296, 0.762, 20.13], [-5.038, 0.762, 20.168], [-0.284, 3.233, 21.694], [-5.057, 3.239, 21.685], [-7.4, -0.044, 21.694], [-2.667, -0.068, 21.734], [-0.305, 0.802, 23.288], [-5.061, 0.798, 23.285], [-7.406, 2.46, 23.351], [-2.684, 2.434, 23.288], [-7.34, -0.033, 25.023], [-2.691, -0.103, 24.879], [-0.311, 3.367, 24.933], [-5.064, 3.278, 24.94]]}, "structure_relaxed_in_r2scan": {"lattice_angstrom": [[0.0, 5.098, 0.0], [-9.436, 0.0, 0.0], [3.31, 2.058, 43.345]], "species": ["Ag", "Ag", "Ag", "Ag", "Ag", "Ag", "Ag", "Sb", "Sb", "Ag", "Ag", "Ag", "N", "N", "Al", "Al", "Al", "N", "Ga", "N", "N", "Ga", "N", "Ga", "Al", "N", "Al", "Al", "N", "N", "N", "N", "N", "Ga", "Ga", "Ga", "Al", "N", "Al", "N", "Al", "N", "Ga", "N", "Ga", "N", "Ga", "N", "Al", "N", "Al", "N", "Al", "N", "Ga", "N", "Ga", "N", "Ga", "N", "Al", "N", "Al", "N", "Al", "N", "Ga", "N", "Ga", "N", "Ga", "N", "Al", "N", "Al", "N", "Al", "N", "Ga", "N", "Ga", "N", "Ga", "N", "Al", "N", "Al", "N", "Al", "N", "Ga", "N", "Ga", "N", "Ga", "N", "Al", "Al", "Al", "N", "N", "N", "N", "N", "Ga", "N", "Ga", "Ga", "Al", "Al", "N", "Al", "N", "N", "N", "N", "N", "Ga", "Ga", "Ga", "Ag", "Ag", "Sb", "Sb", "Sb", "Ag", "Ag", "Ag", "Ag", "Ag", "Ag", "Ag", "Sb", "Sb", "Ag", "Ag", "Ag", "Ag", "Ag", "Ag", "Sb", "Sb", "Ag", "Ag", "Ag", "Ag", "Ag", "Ag", "Sb", "Sb", "Ag", "Ag"], "cartesian_positions_angstrom": [[-5.998, 0.373, -16.974], [-3.524, 3.977, -16.923], [-1.194, 0.512, -16.802], [-8.332, 3.828, -16.795], [-5.599, 2.818, -15.611], [-1.323, 3.015, -15.372], [-4.566, 0.23, -14.454], [-7.401, 5.074, -14.367], [-1.807, 0.383, -14.003], [-3.518, 2.78, -13.608], [-9.13, 2.074, -13.291], [-6.312, 2.171, -13.136], [-9.42, 3.221, -11.351], [-3.152, 3.224, -11.348], [-3.116, 5.043, -11.263], [-6.3, 5.061, -11.267], [-0.022, 5.046, -11.267], [-6.286, 3.237, -11.234], [-1.573, 2.567, -10.519], [-4.704, 0.594, -10.468], [-7.88, 0.593, -10.441], [-4.692, 2.567, -10.461], [-1.57, 0.6, -10.418], [-7.877, 2.57, -10.441], [-4.712, 5.097, -8.619], [-1.57, 3.208, -8.639], [-7.868, 5.098, -8.605], [-1.571, 5.098, -8.602], [-4.709, 3.208, -8.608], [-7.869, 3.21, -8.597], [-6.287, 0.584, -7.724], [-3.146, 0.585, -7.715], [-0.0, 0.585, -7.708], [-3.135, 2.551, -7.724], [-6.286, 2.551, -7.721], [-0.01, 2.55, -7.72], [-6.29, 0.008, -5.904], [-6.29, 3.211, -5.896], [-3.146, 0.007, -5.901], [-3.143, 3.211, -5.897], [-9.436, 0.007, -5.897], [-9.438, 3.211, -5.895], [-7.864, 2.55, -4.994], [-7.864, 0.584, -4.994], [-4.718, 2.55, -4.994], [-4.718, 0.584, -4.994], [-1.573, 2.55, -4.994], [-1.573, 0.584, -4.994], [-4.718, 0.012, -3.178], [-4.718, 3.217, -3.178], [-1.573, 0.012, -3.178], [-1.573, 3.217, -3.178], [-7.864, 0.012, -3.178], [-7.864, 3.217, -3.178], [-6.291, 2.55, -2.27], [-6.291, 0.584, -2.27], [-3.145, 2.55, -2.27], [-3.145, 0.584, -2.27], [-9.436, 2.55, -2.27], [-9.436, 0.584, -2.27], [-3.145, 0.012, -0.454], [-3.145, 3.217, -0.454], [-9.436, 0.012, -0.454], [-9.436, 3.217, -0.454], [-6.291, 0.012, -0.454], [-6.291, 3.217, -0.454], [-4.718, 2.55, 0.454], [-4.718, 0.584, 0.454], [-1.573, 2.55, 0.454], [-1.573, 0.584, 0.454], [-7.864, 2.55, 0.454], [-7.864, 0.584, 0.454], [-1.573, 0.012, 2.27], [-1.573, 3.217, 2.27], [-7.864, 0.012, 2.27], [-7.864, 3.217, 2.27], [-4.718, 0.012, 2.27], [-4.718, 3.217, 2.27], [-3.145, 2.55, 3.178], [-3.145, 0.584, 3.178], [-9.436, 2.55, 3.178], [-9.436, 0.584, 3.178], [-6.291, 2.55, 3.178], [-6.291, 0.584, 3.178], [-9.436, 0.012, 4.994], [-9.436, 3.217, 4.994], [-6.291, 0.012, 4.994], [-6.291, 3.217, 4.994], [-3.145, 0.012, 4.994], [-3.145, 3.217, 4.994], [-1.571, 2.551, 5.903], [-1.572, 0.589, 5.892], [-7.863, 2.551, 5.906], [-7.861, 0.588, 5.895], [-4.719, 2.549, 5.898], [-4.722, 0.589, 5.893], [-7.855, 5.111, 7.708], [-1.576, 5.115, 7.708], [-4.724, 5.114, 7.709], [-4.72, 3.219, 7.712], [-1.563, 3.217, 7.726], [-7.858, 3.214, 7.734], [-3.155, 0.594, 8.579], [-9.423, 0.589, 8.587], [-3.146, 2.546, 8.614], [-6.298, 0.589, 8.623], [-6.276, 2.547, 8.629], [-9.433, 2.544, 8.634], [-0.021, 5.122, 10.4], [-3.158, 5.129, 10.416], [-3.145, 3.24, 10.424], [-6.266, 5.122, 10.459], [-6.253, 3.231, 10.468], [-9.423, 3.229, 10.493], [-1.576, 0.638, 11.156], [-4.717, 0.624, 11.269], [-7.882, 0.617, 11.286], [-4.668, 2.515, 11.368], [-1.597, 2.522, 11.344], [-7.825, 2.567, 11.323], [-1.425, 4.778, 13.184], [-4.59, 4.672, 13.261], [-8.239, 0.351, 13.435], [-2.822, 2.519, 13.939], [-7.076, 2.943, 14.019], [-0.359, 3.286, 15.4], [-2.769, 0.07, 15.567], [-4.966, 3.37, 15.74], [-7.447, 2.535, 16.868], [-0.32, 0.793, 16.881], [-2.642, 2.508, 17.048], [-5.071, 0.844, 17.077], [-7.442, 0.037, 18.344], [-2.662, -0.059, 18.54], [-0.28, 3.32, 18.419], [-5.106, 3.331, 18.57], [-7.429, 2.427, 20.142], [-2.674, 2.429, 20.153], [-0.308, 0.777, 20.092], [-5.074, 0.775, 20.126], [-0.301, 3.202, 21.719], [-5.063, 3.237, 21.672], [-7.436, -0.065, 21.717], [-2.66, -0.07, 21.745], [-0.313, 0.818, 23.383], [-5.067, 0.793, 23.292], [-7.401, 2.439, 23.372], [-2.705, 2.411, 23.306], [-7.315, -0.043, 25.016], [-2.68, -0.11, 24.888], [-0.29, 3.368, 24.989], [-5.033, 3.27, 24.958]]}}], "run_times": ["structure search with the learned potential PET-MAD, 4 runs (96 to 200 atoms): 492 to 700 s each on 16 vCPUs (AMD EPYC, Intel Xeon).", "r²SCAN relaxation in our DFT code, 4 runs (96 to 200 atoms): 107 to 584 s each on 16 vCPUs (AMD EPYC).", "r²SCAN single point in our DFT code (99 atoms): 310 s on 16 vCPUs (AMD EPYC).", "r²SCAN single point in our DFT code, 3 runs (96 to 200 atoms): 127 to 333 s each on 16 vCPUs (AMD EPYC)."]}